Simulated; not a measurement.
{"formula": "La2NiIrGe4", "space_group": "Amm2", "property": "plasma frequency and Fermi velocity", "method": {"name": "r²SCAN", "program": "The DFT code and BoltzTraP2 26.3.1", "known_error": "In our tests on 28 metals, its plasma frequencies missed the measured ones by 13% in the median and were mostly too high, most of all in the magnets Fe and FeSn, at 1.7 and 2.6 times the measured."}, "notes": ["BoltzTraP2 interpolated the bands from 1480 irreducible k-points. The sums over the Fermi surface are at 300 K, without spin–orbit coupling. The plasma frequency is Drude's, unscreened. All electrons are taken to have one mean free path λ, which isn't calculated. Correlations that make electrons heavier are left out."], "values": {"plasma_frequency_eV": 4.12, "rms_fermi_velocity_1e5_m_per_s": 5.24, "resistivity_times_mean_free_path_1e-16_ohm_m2": 16.1, "lowest_plasma_frequency_eV": 2.51, "highest_plasma_frequency_eV": 4.74, "resistivity_times_mean_free_path_along_best_axis_1e-16_ohm_m2": 11.6, "resistivity_times_mean_free_path_along_worst_axis_1e-16_ohm_m2": 40.4}, "structure": {"cell": {"a": 4.312, "b": 4.37, "c": 17.081}, "sites": [["La", "2a", 0, 0, 0], ["La", "2b", 0.5, 0, 0.2183], ["Ni", "2a", 0, 0, 0.7896], ["Ir", "2b", 0.5, 0, 0.4268], ["Ge", "2a", 0, 0, 0.3544], ["Ge", "2a", 0, 0, 0.6528], ["Ge", "2b", 0.5, 0, 0.5685], ["Ge", "2b", 0.5, 0, 0.854]], "relaxed_in": "r²SCAN", "starting_structure": "a calculated one from the Open Quantum Materials Database"}, "ground_state": {"method": "r²SCAN", "program": "dft", "energy_above_hull_meV_per_atom": 7, "magnetic_order": "none"}, "notes_on_the_results": {"notes": ["The plasma frequency is 4.74 eV along a, 4.71 along b and 2.51 along c, with a root mean square of 4.12. On their own k-mesh, these sums have 0.48 states per eV and atom at the Fermi level.", "The resistivity times λ is 11.6 × 10⁻¹⁶ Ω m² along a, 13.2 along b and 40.4 along c, with a harmonic mean of 16.1."]}, "run_times": {"this_property": ["r²SCAN single point with band energies (8 atoms, 270 k-points, bands at 88 k-points): 36 s on 4 vCPUs (AMD EPYC).", "r²SCAN single point with band energies, 6 runs (8 atoms, 270 k-points): from 13 s (bands at 224 k-points) to 39 s (bands at 1,480 k-points) on 16 vCPUs (AMD EPYC), summing to 2.3 min.", "BoltzTraP2, band interpolation and Boltzmann transport, 4 runs (8 atoms): from 5 s (4 bands, 88 irreducible k-points) to 11 s (5 bands, 1,480 irreducible k-points) on 4 vCPUs (Intel Xeon), summing to 28 s.", "Together these used 41 vCPU-minutes."]}}